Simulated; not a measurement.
{"formula": "CaHf2TiN4", "space_group": "Imma", "property": "orbital make-up of the electronic states", "method": {"name": "r²SCAN, with Löwdin's projections of the states", "program": "our DFT code", "known_error": "In our tests on 61 crystals, our DFT code and VASP agreed within 0.05 eV on a centre and 1 point on a share nine times in ten, but another choice of orbitals often changes a share by 10 to 60% of itself, and typically moves a centre by 0.1 eV, or by 0.3 for an early metal's d and 0.7 for a metal's p."}, "notes": ["Our DFT code projects the states on free atoms' orbitals, made orthogonal by Löwdin's method, and our own script averages over energy, so counts and shares are approximate.", "A shell's centre is the mean energy of the middle 80% of its filled states, over all its element's atoms, and its marks are the means around their 10% and 90% points. Its count includes its share of the bonds, so a formally empty shell has one too.", "What a shell has below the lowest energy that is counted, as in the 2s bands of N, O and F, is left out, so its count can be short.", "Energies are from the Fermi level, and states are counted down to −12 eV. A shell may have gaps between its marks, so its centre is a mean and needn't be a level. Weight in a distant band can pull a mark far out, and the centre too.", "Densities of states are of both spins, and are converged to about 5%, except beside narrow peaks and in dips. Those at the Fermi level are averaged over about 0.1 eV, so beside a steep edge they take in its tail.", "The rest of the states lies in shells that aren't named, such as most elements' outer s, or in no orbital, as between the atoms. Most metals' empty p shells aren't projected on, so their neighbours' counts and shares take in part of that weight.", "The empty d shell of Ca is projected on for the shares, and not for the counts.", "The d shell of Ca is wide enough to take in part of the neighbours' states, so its weight at the Fermi level can be too high.", "These states are calculated without spin–orbit coupling, which would split Hf 5d."], "caution": "The crystal's structure or ground state is in some doubt; see the notes after the results.", "values": {"filled_shells": {"Hf 5d": {"electrons_per_atom": 2.2, "centre_eV": -4.72, "lower_mark_eV": -6.6, "upper_mark_eV": -1.5}, "Ti 3d": {"electrons_per_atom": 2.5, "centre_eV": -3.04, "lower_mark_eV": -5.7, "upper_mark_eV": -0.2}, "N 2p": {"electrons_per_atom": 4.3, "centre_eV": -4.59, "lower_mark_eV": -6.3, "upper_mark_eV": -3.0}}, "states_at_the_fermi_level_per_eV_per_atom": 0.29, "mean_states_per_eV_per_atom_in_ranges_from_the_fermi_level": {"−1.5 to 0 eV": 0.16, "−0.3 to 0 eV": 0.25, "0 to 0.3 eV": 0.32, "0 to 1.5 eV": 0.39}, "shares_at_the_fermi_level_percent": {"Ti 3d": 58, "Hf 5d": 20, "N 2p": 15, "Ca 3d": 5, "the rest": 2}, "states_at_the_fermi_level_per_eV_per_atom_of_its_element": {"Ca 3d": 0.11, "Hf 5d": 0.23, "Ti 3d": 1.33, "N 2p": 0.088}}, "structure": {"cell": {"a": 6.376, "b": 6.469, "c": 9.062}, "sites": [["Ca", "4c", 0.25, 0.25, 0.25], ["Hf", "4a", 0, 0, 0], ["Hf", "4d", 0.25, 0.25, 0.75], ["Ti", "4b", 0, 0, 0.5], ["N", "8h", 0, 0.0187, 0.7499], ["N", "8i", 0.2496, 0.25, 0.5074]], "relaxed_in": "r²SCAN", "starting_structure": "a calculated one from the Alexandria database"}, "ground_state": {"method": "r²SCAN", "program": "our DFT code", "energy_above_hull_meV_per_atom": 102, "magnetic_order": "antiferromagnetic", "kind_of_order_is_decided_in_this_method": false}, "notes_on_the_results": {"notes": ["Within 1.5 eV of the Fermi level the density of states, per eV and atom and averaged over about 0.1 eV, is highest (0.60) at +0.85 eV. Within 1.5 eV of the Fermi level it is lowest (0.061) at the lower end of that range.", "The remaining notes are on the crystal's structure and ground state.", "The magnetic order is undecided, since the lowest states are too close to rank with confidence. Only some starts reach its moments, and DFT often gives such a metal moments that the real one lacks, so this one's may not be real."]}, "run_times": {"this_property": ["Our DFT code, r²SCAN single point with density of states, 4 runs (32 atoms, 880-point k-mesh for the density of states, spin-polarised): from 5.5 min (144 k-points) to 9.6 min (486 k-points) on 16 vCPUs (Intel Xeon), summing to 30 min.", "Of these, the runs added for the analysis of the shells (methods run: r²SCAN) used 4.3 vCPU-hours.", "Of these, the runs added for the analysis of the Fermi level (methods run: r²SCAN) used 3.6 vCPU-hours.", "A calculation may also rest on runs that weren't added for it."]}}